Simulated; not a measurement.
{"series": "Responses to fields and strains: Fluorite oxides with 4 Y on cation sites and 2 Mo on cation sites, in a cell of 32 formula units, stress-free", "what_changes": "the host", "about": "These values are gathered from the members' own records, and the series may have further members that aren't given here. A pair of members is compared in the methods that have both. The methods disagree on it if two put it in opposite orders, each by more than any stated margin, and it's otherwise too close to tell if one is within that margin. Signs are counted likewise. A percentage is null where the mean size is within the margin. Agreement between methods doesn't show that they're right.", "quantities": [{"quantity": "the polar phase's mean static permittivity", "methods_and_checks": ["DFT, for one domain at 0 K, from structures that the learned potential PET-MAD proposed. Each functional has its own relaxations. Against measurements, the static permittivity of stress-free cells in r²SCAN+rVV10 had errors of −31 to +145% (8 values) in HfO2 and its alloys and −11 to +27% (6 values) in ZrO2 and its alloys."], "members": [{"member": "Hf0.5Zr0.5O2", "r²SCAN+rVV10": 24.7, "r²SCAN": 25.7, "PBEsol": 26.2, "LDA": 24.6, "HSE06": 25.0}, {"member": "HfO2", "r²SCAN+rVV10": 22.9, "r²SCAN": 23.7, "PBEsol": 24.4, "LDA": 23.1, "HSE06": 23.0}, {"member": "ZrO2", "r²SCAN+rVV10": 26.6, "r²SCAN": 27.8, "PBEsol": 28.0, "LDA": 26.1, "HSE06": 27.0}], "agreement": {"margin": 0.3, "all methods": {"on_each_member's_sign": {"agree": 3, "disagree": 0}, "on_each_pair's_order": {"agree": 3, "disagree": 0}}, "r²SCAN against r²SCAN+rVV10": {"on_each_member's_sign": {"agree": 3, "disagree": 0}, "on_each_pair's_order": {"agree": 3, "disagree": 0}, "mean_difference": 1.0, "mean_absolute_difference_as_percent_of_the_mean_size": 4.0, "mean_absolute_difference_in_changes_between_members_as_percent_of_their_mean_size": 10.8}, "PBEsol against r²SCAN+rVV10": {"on_each_member's_sign": {"agree": 3, "disagree": 0}, "on_each_pair's_order": {"agree": 3, "disagree": 0}, "mean_difference": 1.47, "mean_absolute_difference_as_percent_of_the_mean_size": 5.9, "mean_absolute_difference_in_changes_between_members_as_percent_of_their_mean_size": 2.7}, "LDA against r²SCAN+rVV10": {"on_each_member's_sign": {"agree": 3, "disagree": 0}, "on_each_pair's_order": {"agree": 3, "disagree": 0}, "mean_difference": -0.133, "mean_absolute_difference_as_percent_of_the_mean_size": 1.1, "mean_absolute_difference_in_changes_between_members_as_percent_of_their_mean_size": 18.9}, "HSE06 against r²SCAN+rVV10": {"on_each_member's_sign": {"agree": 3, "disagree": 0}, "on_each_pair's_order": {"agree": 3, "disagree": 0}, "mean_difference": 0.267, "mean_absolute_difference_as_percent_of_the_mean_size": 1.1, "mean_absolute_difference_in_changes_between_members_as_percent_of_their_mean_size": 8.1}}}, {"quantity": "the polar phase's e33, in C/m²", "methods_and_checks": ["DFT, for one domain at 0 K, from structures that the learned potential PET-MAD proposed. Each functional has its own relaxations. Signs are for an axis along the polarisation, as counted from the fluorite structure. This quantity wasn't checked against measurements in HfO2 or ZrO2."], "members": [{"member": "Hf0.5Zr0.5O2", "r²SCAN+rVV10": -1.82, "r²SCAN": -1.74, "PBEsol": -1.69, "LDA": -1.87, "HSE06": -1.79}, {"member": "HfO2", "r²SCAN+rVV10": -1.67, "r²SCAN": -1.6, "PBEsol": -1.59, "LDA": -1.71, "HSE06": -1.65}, {"member": "ZrO2", "r²SCAN+rVV10": -1.98, "r²SCAN": -1.93, "PBEsol": -1.82, "LDA": -2.01, "HSE06": -2.02}], "agreement": {"margin": 0.015, "all methods": {"on_each_member's_sign": {"agree": 3, "disagree": 0}, "on_each_pair's_order": {"agree": 3, "disagree": 0}}, "r²SCAN against r²SCAN+rVV10": {"on_each_member's_sign": {"agree": 3, "disagree": 0}, "on_each_pair's_order": {"agree": 3, "disagree": 0}, "mean_difference": 0.0667, "mean_absolute_difference_as_percent_of_the_mean_size": 3.7, "mean_absolute_difference_in_changes_between_members_as_percent_of_their_mean_size": 9.7}, "PBEsol against r²SCAN+rVV10": {"on_each_member's_sign": {"agree": 3, "disagree": 0}, "on_each_pair's_order": {"agree": 3, "disagree": 0}, "mean_difference": 0.123, "mean_absolute_difference_as_percent_of_the_mean_size": 6.8, "mean_absolute_difference_in_changes_between_members_as_percent_of_their_mean_size": 25.8}, "LDA against r²SCAN+rVV10": {"on_each_member's_sign": {"agree": 3, "disagree": 0}, "on_each_pair's_order": {"agree": 3, "disagree": 0}, "mean_difference": -0.04, "mean_absolute_difference_as_percent_of_the_mean_size": 2.2, "mean_absolute_difference_in_changes_between_members_as_percent_of_their_mean_size": 6.5}, "HSE06 against r²SCAN+rVV10": {"on_each_member's_sign": {"agree": 3, "disagree": 0}, "on_each_pair's_order": {"agree": 3, "disagree": 0}, "mean_difference": 0.00333, "mean_absolute_difference_as_percent_of_the_mean_size": 1.6, "mean_absolute_difference_in_changes_between_members_as_percent_of_their_mean_size": 22.6}}}, {"quantity": "the polar phase's d33 with its plane clamped, in pm/V", "methods_and_checks": ["DFT, for one domain at 0 K, from structures that the learned potential PET-MAD proposed. Each functional has its own relaxations. Signs are for an axis along the polarisation, as counted from the fluorite structure. This quantity wasn't checked against measurements in HfO2 or ZrO2."], "members": [{"member": "Hf0.5Zr0.5O2", "r²SCAN+rVV10": -5.28, "r²SCAN": -5.11, "PBEsol": -5.06, "LDA": -5.38, "HSE06": -5.31}, {"member": "HfO2", "r²SCAN+rVV10": -4.64, "r²SCAN": -4.48, "PBEsol": -4.58, "LDA": -4.73, "HSE06": -4.65}, {"member": "ZrO2", "note": "Its own record lists a doubt. The polar phase's softest strain has a modulus of 68 GPa in r²SCAN+rVV10, 57 GPa in r²SCAN, 64 GPa in PBEsol, 75 GPa in LDA and 36 GPa in HSE06, so the constants d that involve it are uncertain.", "r²SCAN+rVV10": -5.86, "r²SCAN": -5.8, "PBEsol": -5.53, "LDA": -5.91, "HSE06": -6.53}], "agreement": {"margin": 0.05, "all methods": {"on_each_member's_sign": {"agree": 3, "disagree": 0}, "on_each_pair's_order": {"agree": 3, "disagree": 0}}, "r²SCAN against r²SCAN+rVV10": {"on_each_member's_sign": {"agree": 3, "disagree": 0}, "on_each_pair's_order": {"agree": 3, "disagree": 0}, "mean_difference": 0.13, "mean_absolute_difference_as_percent_of_the_mean_size": 2.5, "mean_absolute_difference_in_changes_between_members_as_percent_of_their_mean_size": 9.0}, "PBEsol against r²SCAN+rVV10": {"on_each_member's_sign": {"agree": 3, "disagree": 0}, "on_each_pair's_order": {"agree": 3, "disagree": 0}, "mean_difference": 0.203, "mean_absolute_difference_as_percent_of_the_mean_size": 3.9, "mean_absolute_difference_in_changes_between_members_as_percent_of_their_mean_size": 22.1}, "LDA against r²SCAN+rVV10": {"on_each_member's_sign": {"agree": 3, "disagree": 0}, "on_each_pair's_order": {"agree": 3, "disagree": 0}, "mean_difference": -0.08, "mean_absolute_difference_as_percent_of_the_mean_size": 1.5, "mean_absolute_difference_in_changes_between_members_as_percent_of_their_mean_size": 4.1}, "HSE06 against r²SCAN+rVV10": {"on_each_member's_sign": {"agree": 3, "disagree": 0}, "on_each_pair's_order": {"agree": 3, "disagree": 0}, "mean_difference": -0.237, "mean_absolute_difference_as_percent_of_the_mean_size": 4.5, "mean_absolute_difference_in_changes_between_members_as_percent_of_their_mean_size": 54.1}}}, {"quantity": "the tetragonal phase's mean static permittivity", "methods_and_checks": ["DFT, for one domain at 0 K, from structures that the learned potential PET-MAD proposed. Each functional has its own relaxations. Against measurements, the static permittivity of stress-free cells in r²SCAN+rVV10 had errors of −31 to +145% (8 values) in HfO2 and its alloys and −11 to +27% (6 values) in ZrO2 and its alloys."], "members": [{"member": "Hf0.5Zr0.5O2", "note": "In every method the tetragonal cell has distorted with the cell's own period, and only 50 to 69% of the Hf and Zr that could have eight bonds keep them. That can halve its permittivity.", "r²SCAN+rVV10": 33.1, "r²SCAN": 35.1, "PBEsol": 34.2, "LDA": 35.4, "HSE06": 32.5}, {"member": "HfO2", "note": "In every method the tetragonal cell has distorted with the cell's own period, and only 38 to 46% of the Hf and Zr that could have eight bonds keep them. That can halve its permittivity.", "r²SCAN+rVV10": 29.1, "r²SCAN": 30.7, "PBEsol": 30.7, "LDA": 28.7, "HSE06": 29.2}, {"member": "ZrO2", "note": "In r²SCAN+rVV10, r²SCAN, PBEsol and HSE06 the tetragonal cell has distorted with the cell's own period, and only 65 to 73% of the Hf and Zr that could have eight bonds keep them. That can halve its permittivity.", "r²SCAN+rVV10": 34.3, "r²SCAN": 37.1, "PBEsol": 36.8, "LDA": 32.5, "HSE06": 35.3}], "agreement": {"margin": 0.3, "all methods": {"on_each_member's_sign": {"agree": 3, "disagree": 0}, "on_each_pair's_order": {"agree": 2, "disagree": 1}}, "r²SCAN against r²SCAN+rVV10": {"on_each_member's_sign": {"agree": 3, "disagree": 0}, "on_each_pair's_order": {"agree": 3, "disagree": 0}, "mean_difference": 2.13, "mean_absolute_difference_as_percent_of_the_mean_size": 6.6, "mean_absolute_difference_in_changes_between_members_as_percent_of_their_mean_size": 23.1}, "PBEsol against r²SCAN+rVV10": {"on_each_member's_sign": {"agree": 3, "disagree": 0}, "on_each_pair's_order": {"agree": 3, "disagree": 0}, "mean_difference": 1.73, "mean_absolute_difference_as_percent_of_the_mean_size": 5.4, "mean_absolute_difference_in_changes_between_members_as_percent_of_their_mean_size": 26.9}, "LDA against r²SCAN+rVV10": {"on_each_member's_sign": {"agree": 3, "disagree": 0}, "on_each_pair's_order": {"agree": 2, "disagree": 1}, "mean_difference": 0.0333, "mean_absolute_difference_as_percent_of_the_mean_size": 4.7, "mean_absolute_difference_in_changes_between_members_as_percent_of_their_mean_size": 78.8}, "HSE06 against r²SCAN+rVV10": {"on_each_member's_sign": {"agree": 3, "disagree": 0}, "on_each_pair's_order": {"agree": 3, "disagree": 0}, "mean_difference": 0.167, "mean_absolute_difference_as_percent_of_the_mean_size": 1.8, "mean_absolute_difference_in_changes_between_members_as_percent_of_their_mean_size": 30.8}}}, {"quantity": "the monoclinic phase's mean static permittivity", "methods_and_checks": ["DFT, for one domain at 0 K, from structures that the learned potential PET-MAD proposed. Each functional has its own relaxations. Against measurements, the static permittivity of stress-free cells in r²SCAN+rVV10 had errors of −31 to +145% (8 values) in HfO2 and its alloys and −11 to +27% (6 values) in ZrO2 and its alloys."], "members": [{"member": "Hf0.5Zr0.5O2", "r²SCAN+rVV10": 20.0, "r²SCAN": 20.6, "PBEsol": 21.1, "LDA": 19.9, "HSE06": 20.3}, {"member": "HfO2", "r²SCAN+rVV10": 19.0, "r²SCAN": 19.6, "PBEsol": 20.0, "LDA": 19.0, "HSE06": 19.1}, {"member": "ZrO2", "r²SCAN+rVV10": 21.1, "r²SCAN": 21.7, "PBEsol": 22.2, "LDA": 20.8, "HSE06": 21.3}], "agreement": {"margin": 0.2, "all methods": {"on_each_member's_sign": {"agree": 3, "disagree": 0}, "on_each_pair's_order": {"agree": 3, "disagree": 0}}, "r²SCAN against r²SCAN+rVV10": {"on_each_member's_sign": {"agree": 3, "disagree": 0}, "on_each_pair's_order": {"agree": 3, "disagree": 0}, "mean_difference": 0.6, "mean_absolute_difference_as_percent_of_the_mean_size": 3.0, "mean_absolute_difference_in_changes_between_members_as_percent_of_their_mean_size": 0.0}, "PBEsol against r²SCAN+rVV10": {"on_each_member's_sign": {"agree": 3, "disagree": 0}, "on_each_pair's_order": {"agree": 3, "disagree": 0}, "mean_difference": 1.07, "mean_absolute_difference_as_percent_of_the_mean_size": 5.3, "mean_absolute_difference_in_changes_between_members_as_percent_of_their_mean_size": 4.8}, "LDA against r²SCAN+rVV10": {"on_each_member's_sign": {"agree": 3, "disagree": 0}, "on_each_pair's_order": {"agree": 3, "disagree": 0}, "mean_difference": -0.133, "mean_absolute_difference_as_percent_of_the_mean_size": 0.7, "mean_absolute_difference_in_changes_between_members_as_percent_of_their_mean_size": 14.3}, "HSE06 against r²SCAN+rVV10": {"on_each_member's_sign": {"agree": 3, "disagree": 0}, "on_each_pair's_order": {"agree": 3, "disagree": 0}, "mean_difference": 0.2, "mean_absolute_difference_as_percent_of_the_mean_size": 1.0, "mean_absolute_difference_in_changes_between_members_as_percent_of_their_mean_size": 9.5}}}]}